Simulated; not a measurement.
{"property": "migration barrier of a dopant or an impurity", "host": "WS2", "host_structure": "bulk 2H", "guest": "Co", "defect": "interstitial Co", "charge": 0, "unpaired_electrons": 1, "choice_of_charge": "A rough first look in r²SCAN tried the charges +3, +2, +1 and 0, and set aside +3, for which it had no lowest form that held its carriers. This one was taken as the lowest of the rest over part of the gap. It needn't be the stable one at a given Fermi level.", "definition": "The highest point of the lowest path that was found on which the guest can travel without end in at least one direction, counted from the defect's lowest form (a form is a relaxed local minimum), at a fixed charge and spin. As for diffusion in equilibrium, the path needn't pass through that form, though a guest that starts there has to get out of it first. The guest may take a host atom's site while that atom stays beside it (within 3.3 Å for the lowest form, unless the path has a lower one, and about 4.7 Å on the way, or 0.3 Å more in the larger cell). It leaves out the energy to form the defect, and any trapping at others.", "method": "Plane-wave PAW DFT in our DFT code, on the host's measured lattice (Schutte et al., 1987, doi:10.1016/0022-4596(87)90057-0), with the supercell fixed and all atoms free, but for one far atom in each layer, whose two coordinates along the layer were fixed to keep the layers in register. Forms were relaxed from many starts and joined by climbing-image elastic bands, in r²SCAN at 420 eV, in 72 sites with one mean-value k-point. The search then went on from its low forms and hops in 192 sites with one mean-value k-point. In all it took 73 relaxations and 33 bands in r²SCAN. r²SCAN's barrier is from single points on the deciding structures, at 520 eV with 2×2×2 k-points. HSE06's adds to each of those the change from r²SCAN to HSE06 in the 72-site cell, where both relaxed the forms and the bands. HSE06 had no search of its own. The number of unpaired electrons was held, and a path on which it changes could be lower. There is no zero-point, thermal, spin–orbit or added dispersion term.", "known_errors": "Against measured barriers of interstitials, r²SCAN missed 13 in covalent semiconductors, mostly silicon, by 0.11 eV on average (at worst 0.75 too low); 5 of H, Li and He in TiO₂, SnO₂ and In₂O₃ by 0.42 eV on average (at worst 1.15 too low); and 10 loosely measured ones, most in nitrides, by 0.43 eV on average (at worst 1.15 too low). HSE06 did about as well. None was of a halogen or in HfO₂, ZrO₂ or Al₂O₃, and a measured barrier can include trapping or be along a harder direction. The search can miss a lower form or path. A second one, with other random starts and twice the effort, moved 3 of 97 barriers by over 0.1 eV. VASP, on the same structures, came within 0.02 eV of 18 r²SCAN barriers of closed-shell defects in hosts with a gap, on average, and 0.11 at worst.", "migration_barrier_eV": {"r2SCAN": 1.02, "HSE06": 0.91}, "r2SCAN_barrier_is_for_travel": "within the (0 0 1) plane", "directions": {"about": "These are r²SCAN's as relaxed, and those by extent count from form A. Directions and planes are in the conventional cell, and stand for their equivalents, which together may span more dimensions than one path does. All but the lowest had a lighter search, and so are upper bounds.", "r2SCAN_barriers_by_extent_of_travel_eV": {"within the (0 0 1) plane": 1.01}}, "path": {"about": "Structures and energies here are r²SCAN's as relaxed, before the final single points, and energies count from form A. A letter stands for all of a form's copies by symmetry, and a hop may be taken either way. Up to five of the lowest forms are listed, with those on the path. Other atoms than those named may lie well off their sites.", "forms": {"A": {"r2SCAN_energy_eV": 0.0, "is": "Co between the sites. Nearest to the guest are 4 S at 2.09 to 2.11 Å."}, "B": {"r2SCAN_energy_eV": 0.82, "is": "Co between the sites. Nearest to the guest are 6 S at 2.37 to 2.38 Å."}, "C": {"r2SCAN_energy_eV": 6.27, "is": "Co between the sites. Nearest to the guest are 1 W at 1.95 Å, 2 S at 2.03 Å and 2 W at 2.31 to 2.38 Å."}}, "hops": [{"hop": 1, "between": ["A", "B"], "largest_moves": "Co by 1.9 Å", "r2SCAN_energies_along_it_eV": [0.0, 0.3, 1.01, 0.97, 0.82], "is_the_highest": true, "its_moments_or_occupations_change_on_the_way": true}], "a_sequence_of_hops_that_repeats": [1, 1], "at_the_highest_saddle": "Nearest to the guest are 3 S at 2.09 to 2.16 Å."}, "r2SCAN_as_relaxed_by_sites_in_the_supercell_eV": {"72": 1.02, "192": 1.01, "72, for the larger cell's form and saddle": 1.02}, "structures": {"about": "The cells are the host's measured ones. The atoms are those within 4.5 Å of the guest, in Å from it, as r²SCAN relaxed them. The saddle needn't lie beside the lowest form.", "space_group": "P6_3/mmc (194)", "conventional_cell_ang": [[3.153, 0.0, 0.0], [-1.577, 2.731, 0.0], [0.0, 0.0, 12.323]], "supercell_ang": [[12.612, 0.0, 0.0], [-6.306, 10.922, 0.0], [0.0, 0.0, 24.646]], "lowest_form": ["Co 0.00 0.00 0.00", "S 0.00 0.00 2.09", "S -1.60 -0.93 -1.01", "S 0.00 1.85 -1.01", "S 1.61 -0.92 -1.01", "W 0.00 0.00 -2.63", "S -1.58 -2.72 2.05", "S 3.15 0.00 2.05", "S -3.15 0.00 2.05", "S 1.57 2.73 2.05", "S 1.58 -2.72 2.05", "S -1.57 2.73 2.05", "S 0.00 -3.64 -1.03", "S -3.15 1.82 -1.03", "S 3.15 1.82 -1.03", "W -1.59 -0.92 3.63", "W 1.59 -0.92 3.63", "W 0.00 1.84 3.63", "W -1.58 -2.74 -2.60", "W -3.16 0.00 -2.60", "W 1.58 -2.74 -2.60", "W -1.58 2.74 -2.60", "W 3.16 0.00 -2.60", "W 1.58 2.74 -2.60"], "highest_saddle": ["Co 0.00 0.00 0.00", "S 0.95 1.42 -1.19", "S -0.76 -1.54 -1.19", "S 0.90 -0.53 1.88", "S -2.22 1.28 -1.22", "W 0.89 -0.52 -2.73", "S -0.66 2.18 1.85", "S -2.22 -0.53 1.85", "S 2.50 -1.45 -1.21", "W -0.65 2.22 -2.79", "W -2.25 -0.56 -2.79", "W 0.92 1.30 3.44", "W -0.67 -1.46 3.44", "S 2.49 2.19 1.85", "S -0.66 -3.26 1.85", "S -0.66 4.04 -1.23", "S -3.83 -1.45 -1.23", "W -2.24 1.28 3.43", "W 2.52 2.21 -2.81", "W -0.66 -3.30 -2.81", "S 4.08 1.30 -1.23", "S 0.91 -4.19 -1.23", "W 2.51 -1.46 3.41"]}, "warnings_in_any_run_including_those_set_aside": {"cutoff_below_recommended": "The cutoff of 420 eV is below the recommended 500 eV.", "changed_orbitals": "An atom's p, d or f electrons moved to other orbitals or atoms between two SCF runs.", "changed_spin": "The magnetic moment of an atom or the cell changed by 0.5 Bohr magnetons between two SCF runs.", "lost_moment": "An atom or the cell lost its initial magnetic moment.", "neb_electronic_states": "The barrier may be based on energies from two different electronic states.", "neb_end_point": "The first end point has a residual force of 0.0526 eV/Å, so the barrier from this end point is underestimated.", "gap_may_close": "At image 3 and the last end point: The band gap may be spurious or overestimated because this calculation uses exact exchange with too few k-points."}, "run_times": ["a first look at one charge, with several r²SCAN relaxations side by side, in our DFT code (73 atoms): 1,147 s on 16 vCPUs (Intel Xeon).", "a stretch of the search, which is many r²SCAN relaxations and elastic bands, in our DFT code, 3 runs (73 atoms): 2,126 to 7,523 s each on 16 vCPUs (AMD EPYC, Intel Xeon).", "r²SCAN single point, in our DFT code, 2 runs (73 atoms): 35 to 45 s each on 16 vCPUs (AMD EPYC).", "a stretch of the search, which is many r²SCAN relaxations and elastic bands, in our DFT code, 3 runs (193 atoms): 1,554 to 7,776 s each on 32 vCPUs (AMD EPYC).", "r²SCAN single point, at the higher cutoff and on the finer mesh, in our DFT code, 2 runs (193 atoms): 504 to 627 s each on 16 vCPUs (AMD EPYC).", "relaxations in r²SCAN and then in HSE06, in our DFT code (73 atoms): 525 s on 16 vCPUs (AMD EPYC).", "elastic bands in r²SCAN and then in HSE06, with their ends' relaxations, in our DFT code (73 atoms): 3,096 s on 16 vCPUs (AMD EPYC).", "HSE06 single point, in our DFT code (73 atoms): 217 s on 16 vCPUs (AMD EPYC)."]}